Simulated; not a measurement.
{"formula": "CaB2N2H10", "space_group": "C2", "property": "band gap under pressure", "method": {"name": "r²SCAN+rVV10, from cells of slightly less and more volume with the shape and atoms relaxed, at 0 K", "program": "dft", "known_error": "In our tests of r²SCAN on nine mostly stiff crystals without moments, the gap's dE/d ln V was on average 1.0 eV from the measured one and its dE/dP 7 meV per GPa, though a soft crystal's error per GPa can be many times that."}, "notes": ["Its molecules, chains or layers are only weakly bound to one another, so the modulus, and any slope per GPa, is rough.", "The remaining notes are on the crystal's structure and ground state.", "The gap in r²SCAN+rVV10 is typically 20 to 30% too narrow, by our tests."], "caution": "Some of these results are doubtful; see the notes after them.", "structure": {"cell": {"a": 9.037, "b": 4.201, "c": 6.316, "beta": 93.45}, "sites": [["Ca", "2a", 0, 0, 0], ["B", "4c", 0.1713, 0.5087, 0.2168], ["N", "4c", 0.1679, 0.098, 0.7147], ["H", "4c", 0.0746, 0.6628, 0.3026], ["H", "4c", 0.1356, -0.0133, 0.5767], ["H", "4c", 0.1515, 0.2281, 0.2593], ["H", "4c", 0.1474, 0.5388, 0.0211], ["H", "4c", 0.1569, 0.3338, 0.6812]], "relaxed_in": "r²SCAN+rVV10", "starting_structure": "a calculated one from the Materials Project"}, "values": {"gap_slope_with_pressure_meV_per_GPa": -31.7, "gap_slope_with_log_volume_eV": 0.67, "least_direct_gap_slope_with_log_volume_eV": -0.48, "hydrostatic_bulk_modulus_GPa": 21.3}, "ground_state": {"method": "r²SCAN+rVV10", "program": "dft", "energy_above_hull_meV_per_atom": 37, "band_gap_eV": 4.16, "magnetic_order": "none"}, "notes_on_the_results": {"notes": ["With 2% less and more volume (steps of 0.02 in ln V), and the shape and atoms relaxed, the pressure changes by +0.45 and −0.40 GPa, which is a bulk modulus of 21.3 GPa. Each 1% of volume changes a by 0.24%, b by 0.42% and c by 0.33%, and the angles too.", "The r²SCAN+rVV10 gap changes by −14 meV when squeezed and by +13 meV when stretched, so dE/d ln V is 0.67 eV and dE/dP is −31.7 meV per GPa.", "The least direct gap changes by +10 meV when squeezed and by −9 meV when stretched, so its dE/d ln V is −0.48 eV and its dE/dP is 22.5 meV per GPa.", "A slope of under 1 eV in the volume is within the method's error, so even its sign is unsure."]}, "run_times": {"this_property": ["r²SCAN+rVV10 relaxation in a fixed cell, 7 runs (15 atoms, 320 k-points): from 10 s (1 step) to 24 s (7 steps) on 16 vCPUs (AMD EPYC), summing to 1.9 min.", "r²SCAN+rVV10 single point with band energies, 3 runs (15 atoms, 72 k-points, bands at 73 k-points): 6 to 8 s each on 16 vCPUs (AMD EPYC), summing to 20 s.", "Together these used 35 vCPU-minutes."]}}